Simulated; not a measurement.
{"formula": "BaGe(PO4)2", "space_group": "C2/m", "property": "surface energy and band edges", "of": {"face": "(0 0 1)", "termination": "half a plane of Ba, with O at 0.93 Å beneath it as cut"}, "method": {"name": "r²SCAN on a slab, with HSE06 for the band edges that are marked so", "program": "dft", "known_error": "In our tests on ten faces, ionisation energies were on average 0.4 eV off in HSE06 and 0.8 in r²SCAN, and up to 1.1 and 1.7 too low (MgO), and seven faces' affinities 0.3 and 0.4 eV off on average, and up to 0.9 and 1.2; the surface energy is untested."}, "notes": ["The band edges are the crystal's own, and leave out the face's states in the gap.", "The cut leaves half of one plane on each side, and a face that ends in a whole plane can have very different values.", "The cut breaks 24.6 Ba–O (2.77 to 3.04 Å) bonds per nm², for the two new faces together.", "The slab is bare and stoichiometric. A learned potential (PET-OMat) chose its cut and starting positions, from which r²SCAN relaxed it, with its middle held. A reconstruction may have been missed.", "The remaining notes are on the crystal's structure and ground state.", "The gap in r²SCAN is typically 20 to 30% too narrow, by our tests."], "structure": {"cell": {"a": 7.978, "b": 5.091, "c": 7.735, "beta": 95.07}, "sites": [["Ba", "2a", 0, 0, 0], ["Ge", "2c", 0, 0, 0.5], ["P", "4i", 0.3694, 0, 0.696], ["O", "4i", 0.2291, 0, 0.5493], ["O", "4i", 0.3174, 0, 0.8794], ["O", "8j", 0.0189, 0.253, 0.3244]], "relaxed_in": "r²SCAN", "starting_structure": "a measured one from the Crystallography Open Database", "slab": {"atoms": 72, "thickness_A": 23.1, "surface_cell": {"a": 5.09, "b": 7.98, "gamma": 90.0}}}, "values": {"surface_energy_J_per_m2": 0.88, "ionisation_energy_eV": 4.14, "electron_affinity_eV": -1.2, "ionisation_energy_hse06_eV": 4.95, "electron_affinity_hse06_eV": -1.59, "filled_surface_states_above_valence_top_eV": 0.3, "tensile_surface_stress_averaged_over_directions_N_per_m": -0.6, "outer_atoms_move_out_from_slab_middle_A": {"Ba": -0.34}}, "ground_state": {"method": "r²SCAN", "program": "dft", "energy_above_hull_meV_per_atom": 0, "magnetic_order": "none"}, "notes_on_the_results": {"notes": ["The slab's lowest empty level lies 1.4 eV below the crystal's conduction band. It isn't counted as a state of the face, since it is bound by under 0.7 eV, if at all, and so probably spreads into the vacuum."]}, "run_times": {"this_property": ["The learned potential PET-OMat, first guess at the structure, which DFT may not use (12 atoms): 9 s on 4 vCPUs (AMD EPYC).", "The learned potential PET-OMat, screening and relaxations of candidate slabs, 3 runs (at most 128 atoms): from 82 s (1 face) to 12 min (12 faces) on 16 vCPUs, summing to 16 min.", "r²SCAN relaxation in a fixed cell, 5 runs (cell with vacuum): from 23 s (36 atoms, 12 k-points, 8 steps) to 66 s (48 atoms, 8 k-points, 6 steps) on 16 vCPUs, summing to 3.5 min.", "r²SCAN relaxation in a fixed cell (48 atoms, 12 k-points, cell with vacuum, 5 steps): 49 s on 4 vCPUs (Intel Xeon 6975P-C).", "r²SCAN single point, 7 runs: from 7 s (12 atoms, 84 k-points) to 84 s (48 atoms, 6 k-points, cell with vacuum) on 4 vCPUs, summing to 4.9 min.", "r²SCAN single point, 5 runs (cell with vacuum): from 12 s (48 atoms, 6 k-points) to 29 s (72 atoms, 10 k-points) on 16 vCPUs (AMD EPYC), summing to 1.7 min.", "r²SCAN single point with band energies, 3 runs (bands at 22 k-points, cell with vacuum): from 45 s (60 atoms, 12 k-points) to 96 s (72 atoms, 10 k-points) on 16 vCPUs (AMD EPYC), summing to 3.2 min.", "r²SCAN single point with band energies, 2 runs (12 atoms, bands at 1 k-point): 8 s (36 k-points) and 20 s (48 k-points) on 4 vCPUs.", "HSE06 single point with band energies (12 atoms, 36 k-points, bands at 2 k-points): 14 s on 16 vCPUs (AMD EPYC).", "HSE06 single point, 3 runs (6 k-points, cell with vacuum): from 4.0 min (36 atoms) to 22 min (48 atoms) on 16 vCPUs (AMD EPYC), summing to 36 min.", "Together these used 17 vCPU-hours.", "These runs were for 3 cuts of its faces together."]}}